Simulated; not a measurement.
{"formula": "Ta6WRh", "space_group": "I4/mmm", "property": "relaxed structure and formation energy", "method": {"name": "r²SCAN", "program": "dft", "known_error": "On alloys and other crystals with few anions or none in our tests, it missed measured formation enthalpies by 0.05 eV per atom and volumes by 1.5% on average. Its competing phases and elements may have used any of our builds. Put on one zero, their energies agreed within 0.13 meV per atom in nine of ten, but about one magnetic run in fifty ended in another state."}, "notes": ["A learned potential took the relaxation's first steps, and DFT finished it. No distortion of lower symmetry was looked for, except any that an order of spins or orbitals brings, so the crystal may be unstable against one.", "The values with spin–orbit coupling rest on a further run, with no atom moved. All the others leave it out.", "The hull is built from a list of measured and predicted phases of these elements, in the same method. Most of those were relaxed by a learned potential and then loosely by DFT, which in a few left the potential's cell as it was.", "In our tests the cohesive energies of 22 transition metals missed by 0.4 eV per atom on average, and a compound carries its elements' errors in proportion.", "The states at the Fermi level are averaged over about 0.1 eV.", "A label such as Ta1 counts that element's sites, in the structure's order.", "The formation energy is relative to bcc Ta, bcc W and fcc Rh.", "Our list of phases has no other structure of this formula, so none was compared."], "structure": {"cell": {"a": 4.558, "c": 13.188}, "sites": [["Ta", "4e", 0, 0, 0.2476], ["Ta", "8g", 0, 0.5, 0.1216], ["W", "2a", 0, 0, 0], ["Rh", "2b", 0, 0, 0.5]], "relaxed_in": "r²SCAN", "before_relaxation": {"source": "a calculated one from the Alexandria database", "space_group": "I4/mmm", "cell": {"a": 4.594, "c": 13.188}, "sites": [["Ta", "4e", 0, 0, 0.2477], ["Ta", "8g", 0, 0.5, 0.1222], ["W", "2a", 0, 0, 0], ["Rh", "2b", 0, 0, 0.5]]}}, "values": {"formation_energy_eV_per_atom": -0.199, "energy_above_hull_meV_per_atom": 15, "cohesive_energy_eV_per_atom": 7.84, "band_gap_eV": 0.0, "states_at_fermi_level_per_eV_per_atom": 0.58, "unenhanced_sommerfeld_coefficient_mJ_per_K2_per_mol_of_atoms": 1.36, "density_g_per_cm3": 16.64, "volume_Å3_per_atom": 17.12, "magnetic_order": "none", "formation_energy_with_spin_orbit_eV_per_atom": -0.2, "band_gap_with_spin_orbit_eV": 0.0, "states_at_fermi_level_with_spin_orbit_per_eV_per_atom": 0.57, "dimensions_of_bonding": 3, "is_polar": false, "nearest_neighbours_Å": {"Ta–Rh": 2.79, "Ta–W": 2.79, "Ta–Ta": 2.82}, "neighbours": {"Ta1": "12 Ta (4 at 2.82, 4 at 2.86 and 4 at 3.22 Å), 1 W at 3.27 Å and 1 Rh at 3.33 Å", "Ta2": "2 W at 2.79 Å, 2 Rh at 2.79 Å and 10 Ta (4 at 2.82 to 2.86 and 6 at 3.21 to 3.39 Å)", "W": "10 Ta (8 at 2.79 and 2 at 3.27 Å) and 4 Rh at 3.22 Å", "Rh": "10 Ta (8 at 2.79 and 2 at 3.33 Å) and 4 W at 3.22 Å"}, "lowest_mixture_of_other_formulas": [{"formula": "Ta3Rh", "space_group": "Pm-3n", "share_of_atoms": 0.5, "formation_energy_eV_per_atom": -0.364, "structure_is_by_analogy": true}, {"formula": "Ta3W", "space_group": "Immm", "share_of_atoms": 0.5, "formation_energy_eV_per_atom": -0.064, "structure_is_from": "Alexandria"}], "energy_above_that_mixture_meV_per_atom": 15}, "notes_on_the_results": {"notes": ["No lower state came from starting with parallel or opposed spins."]}, "run_times": {"relaxation_and_ground_state": ["The learned potential PET-MAD, first guess at the structure, which DFT may not use (8 atoms): 12 s on 4 vCPUs (Intel Xeon).", "r²SCAN single point, 9 runs: from 7 s (8 atoms, 243 k-points, light settings) to 29 s (16 atoms, 128 k-points, spin-polarised, light settings) on 4 vCPUs (AMD EPYC), summing to 1.9 min.", "r²SCAN single point, 2 runs (16 atoms, spin-polarised, light settings): 11 s (128 k-points) and 16 s (144 k-points) on 16 vCPUs (AMD EPYC).", "r²SCAN relaxation (8 atoms, 256 k-points, 5 steps): 12 s on 4 vCPUs (AMD EPYC).", "r²SCAN relaxation (8 atoms, 800 k-points, 5 steps): 10 s on 16 vCPUs (AMD EPYC).", "r²SCAN single point with band energies (8 atoms, 400 k-points, bands at 153 k-points): 23 s on 4 vCPUs (AMD EPYC).", "r²SCAN single point with density of states (8 atoms, 147 k-points, 1,176-point k-mesh for the density of states): 15 s on 4 vCPUs (AMD EPYC).", "r²SCAN+SOC single point with density of states (8 atoms, 147 k-points, 1,176-point k-mesh for the density of states): 11 s on 16 vCPUs (AMD EPYC).", "Together these used 25 vCPU-minutes."]}}